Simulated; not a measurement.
{"formula": "Fe7Ga3", "space_group": "C2/m", "property": "magnetocrystalline anisotropy and orbital moments", "method": {"name": "r²SCAN with spin–orbit coupling, in the projected form, by second variation, summed by tetrahedra, without the spins' canting", "program": "dft", "known_error": "On 20 ferromagnetic metals in our tests, given their measured structures and orders, it had the measured easy direction for 16 and the anisotropy constant within a factor of two for 10, but another order can reverse its sign. r²SCAN has no unique form for spins that can tilt. On 60 random magnets with small cells, in the DFT code but with smearing, older PAW data and coarser k-meshes, the spin–orbit part in its multicollinear form, which we trust less, differed from the projected form's by a median of 21%, and had the other sign for 6."}, "notes": ["The anisotropy field is 2K/M, the magnetic hardness is √(K/μ₀M²), and the bound on the energy product is for a coercivity as large as that field.", "The anisotropy is for 0 K, and includes the dipolar energy. We haven't tested the orbital moments against measurements.", "An element's sites are numbered as they come in the structure.", "The remaining notes are on the crystal's structure and ground state.", "r²SCAN puts the magnetic metals Cr, Fe and Co too low in energy beside many of their compounds, so one that has been made can seem unstable, most of all where that element is among its competing phases.", "r²SCAN can give a metal moments that are too large, or that the real one lacks, and can choose the wrong order."], "structure": {"cell": {"a": 13.772, "b": 3.43, "c": 5.352, "beta": 102}, "sites": [["Fe", "2a", 0, 0, 0], ["Fe", "4i", 0.1973, 0, 0.6004], ["Fe", "4i", 0.3992, 0, 0.191], ["Fe", "4i", 0.4028, 0, 0.6968], ["Ga", "2c", 0, 0, 0.5], ["Ga", "4i", 0.1977, 0, 0.1176]], "relaxed_in": "r²SCAN", "starting_structure": "a calculated one from the Open Quantum Materials Database"}, "values": {"anisotropy_constant_MJ_per_m3": 0.98, "anisotropy_energy_meV_per_magnetic_atom": 0.11, "easy_axis": "b", "hard_axis": "[0.88 0 1]", "direction_is_clear_of_the_k_point_error": true, "anisotropy_field_T": 1.5, "magnetic_hardness_parameter": 0.66, "bound_on_the_energy_product_kJ_per_m3": 561, "spin_magnetisation_T": 1.68, "orbital_moments_μB": {"spins along b": {"Fe1": 0.055, "Fe2": 0.062, "Fe3": 0.071, "Fe4": 0.071, "Ga1": -0.001, "Ga2": -0.002}, "spins along [−0.10 0 1]": {"Fe1": 0.055, "Fe2": 0.06, "Fe3": 0.057, "Fe4": 0.057, "Ga1": -0.002, "Ga2": -0.002}}}, "ground_state": {"method": "r²SCAN", "program": "dft", "energy_above_hull_meV_per_atom": 18, "magnetic_order": "ferromagnetic"}, "notes_on_the_results": {"notes": ["Spin–orbit coupling is added to the collinear state by second variation. In r²SCAN the spin moments within atomic spheres are Fe1 2.72, Fe2 2.70, Fe3 2.69, Fe4 2.70, Ga1 −0.13, Ga2 −0.11 μB.", "The easiest direction is b. Spins along [−0.10 0 1] cost 0.108 meV per magnetic atom more, and along [0.88 0 1], the hardest, 0.167. The barrier between the first two is K = 0.98 MJ/m³, to within about 0.04 from the k-points and how they are summed.", "In meV per magnetic atom, the energy along [−0.10 0 1] less that along b is made of +0.093 from spin–orbit coupling in second variation with smearing, +0.010 from removing the smearing and +0.006 from the dipolar fields between the atoms (without a sample's shape). Half the change in each element's spin–orbit energy is Fe +0.093, Ga −0.002. That splits what two elements cause together equally between them, and would add up to the first part if second order were exact.", "Orbital moments are means over a site's atoms, projected on orthogonalised (Löwdin) atomic orbitals, in second variation, and positive where parallel to the atom's spin.", "The dipolar part is summed over the spin density of the run without spin–orbit coupling. It leaves out each atom's field on itself, taking an atom to be all the points that lie nearest to it.", "In its projected form, r²SCAN sees the spin density only along the direction that is being tested, so a tilt of the spins away from that direction has no exchange field. Symmetry lets the spins cant when they lie along some of these directions. The projected form leaves out the energy of that canting, which can exceed the whole anisotropy, and reverse its sign.", "The finest k-mesh has 2,688 points. The directions' energies are summed on it by tetrahedra, which have no smearing but converge more slowly with the k-mesh. The density, the spin and orbital moments and the elements' shares have a Gaussian smearing of 0.1 eV. The PAW data and the cutoff, of 561 eV, are the defaults of the DFT code."]}, "run_times": {"this_property": ["r²SCAN single point (10 atoms, 336 k-points, spin-polarised): 21 s on 8 vCPUs (Intel Xeon).", "NumPy and SciPy, dipolar sum over the spin density: 4 s on 8 vCPUs (Intel Xeon).", "r²SCAN single point with force-theorem magnetic anisotropy, continued from the converged state (10 atoms, 336 k-points, 2,688-point k-mesh for the non-self-consistent bands, spin-polarised): 4.2 min on 8 vCPUs (Intel Xeon).", "Together these used 37 vCPU-minutes."]}}